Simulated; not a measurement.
{"formula": "EuFeP2O7", "space_group": "P-1", "property": "band gap", "method": {"name": "HSE06, without phonons or spin–orbit coupling", "program": "our DFT code", "known_error": "In our tests on three rock-salt chalcogenides of divalent europium, HSE06's gap was 1 to 1.5 eV narrower than the measured one, and we have no test on its other compounds."}, "notes": ["With divalent europium this gap depends on the code: VASP's is usually about 0.3 eV narrower than our DFT code's.", "HSE06 can hold up moments and open a false gap in a compound that is really a metal, as many with one d electron or a mixed valence are.", "HSE06 with spin–orbit coupling isn't set up here for magnets.", "Coordinates of k are in the reciprocal axes of the conventional cell.", "The remaining notes are on the crystal's structure and ground state.", "r²SCAN can make the volume of a compound of divalent Eu 5% too small.", "r²SCAN puts europium's filled 4f states too high, so the real gap may be much wider than r²SCAN's.", "r²SCAN+U can choose the wrong magnetic order, or give one to a crystal that really has none."], "caution": "The crystal's structure or ground state is in some doubt; see the notes after the results.", "structure": {"cell": {"a": 6.735, "b": 6.719, "c": 6.541, "alpha": 66.01, "beta": 89.4, "gamma": 83.34}, "sites": [["Eu", "2i", 0.1364, 0.2341, 0.2825], ["Fe", "2i", 0.3438, 0.4036, 0.72], ["P", "2i", 0.1337, 0.7286, 0.244], ["P", "2i", 0.3631, 0.8613, 0.8365], ["O", "2i", 0.0275, 0.3744, 0.8297], ["O", "2i", 0.0536, 0.8635, 0.3677], ["O", "2i", 0.2258, 0.8983, 0.0274], ["O", "2i", 0.2609, 0.7076, 0.7679], ["O", "2i", 0.3052, 0.5462, 0.3726], ["O", "2i", 0.3725, 0.0908, 0.6597], ["O", "2i", 0.4331, 0.2478, 0.0457]], "relaxed_in": "r²SCAN+U (U = 2.5 eV on Fe)", "starting_structure": "a guess, made by putting other elements into another crystal's structure, and relaxing or resizing it with learned potentials"}, "values": {"band_gap_eV": 2.26, "gap_type": "direct", "valence_top_at": "Γ", "conduction_bottom_at": "Γ", "least_direct_gap_eV": 2.26, "band_gap_with_spin_orbit_eV": null, "sizes_of_the_largest_moments_within_atomic_spheres_μB": {"Eu": 6.77, "Fe": 3.44}}, "ground_state": {"method": "r²SCAN+U", "program": "our DFT code", "energy_above_hull_meV_per_atom": 15, "band_gap_eV": 0.37, "magnetic_order": "ferrimagnetic", "kind_of_order_is_decided_in_this_method": false}, "notes_on_the_results": {"notes": ["Both edges belong to the majority spin.", "The valence bands are as high at the zone-boundary point k = (0.5, 0.5, 0.5), to within 0.01 eV.", "The remaining notes are on the crystal's structure and ground state.", "The lowest calculated mixture of competing phases rests on the fitted energy of Fe, with which that metal's compounds are usually off by 0.1 eV for each of its atoms, and seldom by over 0.3. Alloys and other metal-rich compounds of Fe are left out in r²SCAN+U, and one of them might lower the mixture.", "Going by its formulas, the lowest mixture of competing phases holds more trivalent Eu than the crystal does. r²SCAN binds that ion too weakly, and so puts the crystal too low against that mixture.", "The magnetic order is undecided, since the lowest states are too close to rank with confidence."]}, "run_times": {"this_property": ["Our DFT code, HSE06 single point with band energies (22 atoms, 36 k-points, bands at 6 k-points, spin-polarised): 1.8 min on 16 vCPUs (Intel Xeon)."]}}